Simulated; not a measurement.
{"formula": "Nd4Bi3", "space_group": "I-43d", "property": "plasma frequency and Fermi velocity", "method": {"name": "r²SCAN+rVV10", "program": "Our DFT code and BoltzTraP2 26.3.1", "known_error": "In our tests on 28 metals, its plasma frequencies missed the measured ones by 13% in the median and were mostly too high, most of all in the magnets Fe and FeSn, at 1.7 and 2.6 times the measured."}, "notes": ["BoltzTraP2 interpolated the bands from 56 irreducible k-points. The sums over the Fermi surface are at 300 K, without spin–orbit coupling. The plasma frequency is Drude's, unscreened. All electrons are taken to have one mean free path λ, which isn't calculated. Correlations that make electrons heavier are left out.", "These are the figures of the magnetic order that is given, and can change much with that order.", "The remaining notes are on the crystal's structure and ground state.", "Nd is calculated as trivalent, with its 4f electrons held in the core, so their moment and levels are left out. Its PAW file is pslibrary's, regenerated with an added f projector that was set by agreement with VASP.", "The ground state's values with spin–orbit coupling are our DFT code's without it, plus the changes that VASP finds in r²SCAN, since our DFT code can't add it with our PAW files that hold 4f electrons in the core."], "caution": "The crystal's structure or ground state is in some doubt; see the notes after the results.", "structure": {"cell": {"a": 9.638}, "sites": [["Nd", "16c", 0.0712, 0.0712, 0.0712], ["Bi", "12a", 0.375, 0, 0.25]], "relaxed_in": "r²SCAN+rVV10", "starting_structure": "a calculated one from the Materials Project"}, "values": {"plasma_frequency_eV": 1.49, "rms_fermi_velocity_1e5_m_per_s": 1.81, "resistivity_times_mean_free_path_1e-16_ohm_m2": 46.6, "spin_polarisation_of_current_percent": 28}, "ground_state": {"method": "r²SCAN+rVV10", "program": "our DFT code", "energy_above_hull_meV_per_atom": 26, "magnetic_order_without_4f_moments": "ferromagnetic"}, "notes_on_the_results": {"notes": ["The mean plasma frequency is 1.19 eV for the majority spin and 0.90 eV for the minority spin, which add in squares. In these sums the two spins have 0.31 and 0.52 states per eV and atom, with root-mean-square velocities of 2.37 and 1.38 × 10⁵ m/s. With one relaxation time, the current's spin polarisation is 28%, in favour of the majority spin.", "The remaining notes are on the crystal's structure and ground state.", "DFT often gives a metal weak moments, outside its 4f shells, that the real one lacks, so this one's may not be real."]}, "run_times": {"this_property": ["Our DFT code, r²SCAN+rVV10 single point with band energies, 5 runs (14 atoms, 6×6×6 k-mesh, spin-polarised): from 52 s (bands at 16 k-points) to 2.5 min (bands at 320 k-points) on 16 vCPUs (AMD EPYC), summing to 7.6 min.", "BoltzTraP2, band interpolation and Boltzmann transport, 3 runs (14 atoms): from 2 s (14 bands, 16 irreducible k-points) to 4 s (15 bands, 56 irreducible k-points) on 4 vCPUs, summing to 8 s.", "Together these used 2.0 vCPU-hours."]}}